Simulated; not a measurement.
{"formula": "Y3Rh4Ga2", "space_group": "C2/m", "property": "relaxed structure and formation energy", "method": {"name": "r²SCAN", "program": "dft", "known_error": "On alloys and other crystals with few anions or none in our tests, it missed measured formation enthalpies by 0.05 eV per atom and volumes by 1.5% on average. Its competing phases and elements may have used any of our builds. Put on one zero, their energies agreed within 0.13 meV per atom in nine of ten, but about one magnetic run in fifty ended in another state."}, "notes": ["A learned potential took the relaxation's first steps, and DFT finished it. No distortion of lower symmetry was looked for, except any that an order of spins or orbitals brings, so the crystal may be unstable against one.", "The hull is built from a list of measured and predicted phases of these elements, in the same method. Most of those were relaxed by a learned potential and then loosely by DFT, which in a few left the potential's cell as it was.", "In our tests the cohesive energies of 22 transition metals missed by 0.4 eV per atom on average, and a compound carries its elements' errors in proportion.", "The states at the Fermi level are averaged over about 0.1 eV.", "A label such as Y1 counts that element's sites, in the structure's order.", "The formation energy is relative to hcp Y (ferromagnetic in r²SCAN, unlike the real metal; the moments lower that metal by about 40 meV per Y atom), fcc Rh and α-Ga.", "Our list of phases has no other structure of this formula, so none was compared."], "values": {"formation_energy_eV_per_atom": -0.862, "energy_above_hull_meV_per_atom": 55, "cohesive_energy_eV_per_atom": 5.28, "band_gap_eV": 0.0, "states_at_fermi_level_per_eV_per_atom": 0.48, "unenhanced_sommerfeld_coefficient_mJ_per_K2_per_mol_of_atoms": 1.14, "density_g_per_cm3": 7.78, "volume_Å3_per_atom": 19.38, "magnetic_order": "none", "dimensions_of_bonding": 3, "is_polar": false, "nearest_neighbours_Å": {"Rh–Ga": 2.5, "Y–Rh": 2.78}, "neighbours": {"Y1": "8 Rh (4 at 3.00, 2 at 3.02 and 2 at 3.38 Å) and 6 Ga (2 at 3.44 and 4 at 3.46 Å)", "Y2": "6 Rh at 2.78 to 3.03 Å, 4 Ga (1 at 3.16, 2 at 3.27 and 1 at 3.40 Å) and 3 Y (1 at 3.34 and 2 at 3.69 Å)", "Rh1": "2 Ga at 2.53 Å, 2 Rh at 2.76 and 2.84 Å and 6 Y at 2.85 to 3.38 Å", "Rh2": "3 Ga (2 at 2.50 and 1 at 2.60 Å), 3 Rh (2 at 2.71 and 1 at 2.84 Å) and 4 Y (1 at 2.78, 2 at 3.00 and 1 at 3.02 Å)", "Ga": "5 Rh (2 at 2.50, 2 at 2.53 and 1 at 2.60 Å) and 7 Y at 3.16 to 3.46 Å [distorted icosahedron]"}, "lowest_mixture_of_other_formulas": [{"formula": "Y2Rh3Ga", "space_group": "R-3m", "share_of_atoms": 0.667, "formation_energy_eV_per_atom": -0.904, "structure_is_from": "OQMD"}, {"formula": "YRhGa", "space_group": "Pnma", "share_of_atoms": 0.333, "formation_energy_eV_per_atom": -0.943, "structure_is_from": "the Materials Project"}], "energy_above_that_mixture_meV_per_atom": 55}, "structure": {"cell": {"a": 9.921, "b": 4.149, "c": 8.548, "beta": 97.4}, "sites": [["Y", "2a", 0, 0, 0], ["Y", "4i", 0.3789, 0, 0.6189], ["Rh", "4i", 0.0938, 0, 0.6342], ["Rh", "4i", 0.2851, 0, 0.9119], ["Ga", "4i", 0.3168, 0, 0.2182]], "relaxed_in": "r²SCAN", "before_relaxation": {"source": "a calculated one from the Alexandria database", "space_group": "C2/m", "cell": {"a": 9.985, "b": 4.184, "c": 8.596, "beta": 97.32}, "sites": [["Y", "2a", 0, 0, 0], ["Y", "4i", 0.3785, 0, 0.6177], ["Rh", "4i", 0.0929, 0, 0.6339], ["Rh", "4i", 0.287, 0, 0.9117], ["Ga", "4i", 0.3177, 0, 0.2185]]}}, "notes_on_the_results": {"notes": ["No lower state came from starting with parallel spins."]}, "run_times": {"relaxation_and_ground_state": ["The learned potential PET-MAD, first guess at the structure, which DFT may not use (9 atoms): 13 s on 4 vCPUs (AMD EPYC).", "r²SCAN single point, 2 runs (9 atoms): 10 s (200 k-points, light settings) and 12 s (60 k-points, spin-polarised) on 4 vCPUs (AMD EPYC).", "r²SCAN single point, 3 runs (9 atoms): from 11 s to 16 s (both of those: 200 k-points, spin-polarised, light settings) on 16 vCPUs (Intel Xeon), summing to 41 s.", "r²SCAN relaxation (9 atoms, 225 k-points, 6 steps): 15 s on 16 vCPUs (Intel Xeon).", "r²SCAN single point with band energies (9 atoms, 288 k-points, bands at 348 k-points): 16 s on 16 vCPUs (Intel Xeon).", "Together these used 22 vCPU-minutes."]}}